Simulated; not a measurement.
{"formula": "Ca3Fe2Ge3O12", "space_group": "Ia-3d", "property": "electric field gradients and quadrupole couplings", "method": {"name": "r²SCAN+U (U = 2.5 eV on Fe)", "program": "dft", "known_error": "In our tests on 74 crystals, none a known magnet or with a U, 83 quadrupole couplings lay typically 10% from the measured ones, but small ones can be far off, and in four salts with nearly degenerate d orbitals Fe's Mössbauer splittings were mostly 1.6 to 3 times too large."}, "notes": ["The gradients are for atoms at rest. Vzz is the tensor's principal value of largest size. A coupling is the size of eQVzz/h, for the isotope's tabulated quadrupole moment Q (Stone, IAEA, INDC(NDS)-0833, 2021).", "The gradients are those of the magnetic state, whose order, uneven filling of the orbitals or slight distortion can give a site a gradient or an asymmetry that the structure's symmetry forbids. Where it makes a site's atoms differ, the largest is given. An NQR line leaves out the hyperfine field of that order, which would split it.", "The remaining notes are on the crystal's structure and ground state.", "In our tests on oxides, the gap in r²SCAN with a U missed measured ones by 0.5 eV on average, and was about as often too wide as too narrow.", "r²SCAN+U can choose the wrong magnetic order, or give one to a crystal that really has none."], "values": {"sites": {"Ca": {"Vzz_1e21_V_per_m2": -2.3, "asymmetry": 0.04, "isotope": "43Ca", "quadrupole_coupling_size_MHz": 2.27, "highest_NQR_line_MHz": 0.487}, "Fe": {"Vzz_1e21_V_per_m2": 1.59, "asymmetry": 0.0}, "Ge": {"Vzz_1e21_V_per_m2": -4.01, "asymmetry": 0.0, "isotope": "73Ge", "quadrupole_coupling_size_MHz": 19.0, "highest_NQR_line_MHz": 3.16}, "O": {"Vzz_1e21_V_per_m2": 9.68, "asymmetry": 0.33, "Vzz_axis": "towards a neighbouring Ge", "isotope": "17O", "quadrupole_coupling_size_MHz": 5.99, "highest_NQR_line_MHz": 1.76}}}, "structure": {"cell": {"a": 12.339}, "sites": [["Ca", "24c", 0.125, 0, 0.25], ["Fe", "16a", 0, 0, 0], ["Ge", "24d", 0.375, 0, 0.25], ["O", "96h", 0.0341, 0.9485, 0.8477]], "relaxed_in": "r²SCAN+U (U = 2.5 eV on Fe)", "starting_structure": "a measured one from the Crystallography Open Database"}, "ground_state": {"method": "r²SCAN+U", "program": "dft", "energy_above_hull_meV_per_atom": 0, "magnetic_order": "antiferromagnetic"}, "notes_on_the_results": {"notes": ["By Löwdin's projections, O's p orbital along the axis of Vzz holds 1.56 electrons, and the two across it 1.78 each on average. These counts move charge from anions to cations, so they compare only between sites with like neighbours, and to about 0.03 electron. In our tests such counts followed large changes of a gradient, but not always those of about 10%."]}, "run_times": {"this_property": ["r²SCAN+U single point with electric field gradients (160 atoms, 32 k-points, spin-polarised): 19 min on 16 vCPUs (AMD EPYC).", "r²SCAN+U single point (160 atoms, 32 k-points, spin-polarised): 4.1 min on 32 vCPUs (AMD EPYC).", "Together these used 7.3 vCPU-hours."]}}